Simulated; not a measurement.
{"material": "amorphous SiO₂/largely crystalline HfO₂ with an oxide layer of 75% Dy and 25% B", "family": "dipole layers between amorphous silica and largely crystalline hafnia", "design": {"dopant": "Dy", "codopant": "B", "share": 25}, "added_cations_1e14_per_cm2": {"B": 1.81, "Dy": 5.44}, "method": "Learned potentials made this structure. NEP89 quenched the two films, and PET-MAD relaxed them, and then, with every mass set to 25 u, melted the middle of the stack at 5000 K, held it at 3200 K for 4.5 ps, cooled it to 1400 K in 9 ps and then to 100 K, and relaxed it. r²SCAN in our DFT code at 500 eV (PAW, Γ point, dipole correction) then relaxed it for up to 12 steps, towards 0.12 eV/Å. Atoms tagged 0 stayed where the potentials put them, and those tagged 2 moved as one body. The undoped stacks' and crystalline oxides' values were calculated beforehand in our DFT code, with the same PAW files. A threshold shift is the vacuum step of a blank, which is the same stack with a layer of HfO₂, less this stack's. The learned potential is poor for open 4f shells, so it melted Y in place of Dy, and only the DFT relaxation tells the two apart. There Dy is trivalent, with its 4f electrons held in the core, so their levels are left out of the gap.", "check_against_measurements": "This method missed its check: for six elements, differences between mean shifts were 0.32 V off, where 0.25 was allowed and predicting no change gives 0.44. That supports a large change's direction, and not its size. The other quantities are unchecked. No measured shift was compared for B. Measured with Dy alone, in other stacks: about −0.25 V from a 1 nm cap, of which an unknown share reached the interface (Van Elshocht et al., Journal of Vacuum Science and Technology B 27, 209, 2009).", "limits": "There is no silicon channel, gate metal or fixed charge, and the layer was put at the interface by hand. The potentials have no explicit long-range electrostatics. PET-MAD's energies favour large dipoles more than r²SCAN's do, so it probably exaggerates differences between layers. The slab's free faces can set its gap. The melt's height is fixed by an assumed volume for each oxide, which the added thickness mostly repeats.", "note": "This is one small glass. Its step scatters from glass to glass by 0.6 to 1.2 V, depending on the layer, so only the mean of many is a prediction. A state's shares are as our DFT code divides it among the atoms, and another division would give other shares.", "caution": "Some of these results are doubtful; see the notes after them.", "zero_of_the_shifts": "The blank only adds HfO₂ to HfO₂, which should shift nothing, yet its vacuum step lies 0.26 ± 0.05 V from that of the stack with no layer, for an unknown cause. So the zero of these shifts is unsure by about that much, and those from the blank were mostly more negative than the measured ones. This layer's mean shift is negative from the blank and positive from the stack with no layer, so the calculation doesn't show which way it moves a threshold.", "threshold_shift_of_all_cells_V": {"mean": -0.259, "standard_error": 0.069, "cells": 128, "mean_from_the_stack_with_no_layer": 0.006}, "r2SCAN": {"vacuum_step_hafnia_less_silica_eV": -2.009, "slab_gap_eV": 3.507, "highest_filled_state_shares": {"O": 0.95, "Si": 0.01, "Hf": 0.01, "B": 0.02, "Dy": 0.02}, "lowest_empty_state_shares": {"O": 0.39, "Si": 0.0, "Hf": 0.61, "B": 0.0, "Dy": 0.0}, "threshold_shift_V": 0.179, "largest_force_left_eV_per_angstrom": 0.092, "dopants": {"B": {"effective_coordination_number": 2.9, "oxygen_bond_angstrom": 1.382, "share_of_its_oxygens_on_Si": 0.0, "share_of_its_oxygens_on_Hf": 0.67}, "Dy": {"effective_coordination_number": 5.28, "oxygen_bond_angstrom": 2.262, "share_of_its_oxygens_on_Si": 0.33, "share_of_its_oxygens_on_Hf": 0.56}}, "Si_O_Si_bridges": 44, "oxygens_on_one_Si": 8, "O_O_bonds": 0}, "structure_from_the_learned_potentials": {"cell_angstrom": [10.5, 10.5, 29.0], "elements": "O O Si O O Si O O O O Si Si O Si O O Si Si Si O Si O O O Si Si O O O O Si Si O O O O Si O O O O O Si O Si Si O Si O O O O Si O O O O O O O O Si O Si Si Si O O Si O O O O O Hf O O O O O O Hf Hf Hf Hf O Hf Hf O O O O O O O Hf O Hf O O O O O O Hf O Hf Hf O O Hf O Hf O O O O O Hf Hf Hf O O Hf O O O Hf O O O Hf Hf O O Hf O O O O Hf Hf O O B O Dy Dy O Dy O Dy O O Dy O B O O O O O O Dy", "tags": "10011100110111100111001010010100011010000001010000110001011001111111010121122121211112211111222221211221122211222122111111112222111221221211222211111111111111111111", "positions_angstrom": [[8.886, 4.122, 12.143], [4.109, 6.675, 7.371], [1.584, 4.051, 7.894], [9.137, 7.924, 12.052], [7.202, 6.82, 10.749], [2.17, 3.382, 10.611], [2.352, 7.379, 5.618], [8.678, 5.124, 7.511], [2.825, 2.167, 9.807], [8.874, 3.561, 9.595], [1.629, 8.667, 6.338], [10.488, 4.267, 12.296], [1.15, 8.192, 12.557], [1.689, 8.704, 9.527], [6.937, 9.089, 12.47], [1.655, 8.47, 7.964], [7.398, 9.168, 8.427], [2.763, 7.956, 12.129], [7.679, 8.29, 11.31], [4.516, 4.655, 13.787], [3.836, 0.393, 6.196], [2.869, 3.189, 7.426], [3.713, 9.134, 12.686], [0.127, 3.354, 7.73], [4.776, 5.723, 15.011], [7.943, 5.652, 6.147], [7.91, 9.407, 5.327], [0.305, 8.046, 10.09], [6.96, 10.434, 7.507], [2.798, 7.985, 10.495], [5.672, 6.67, 7.791], [6.789, 10.482, 5.886], [5.194, 10.15, 5.646], [1.989, 10.294, 9.559], [2.635, 1.085, 12.544], [5.534, 3.272, 6.552], [0.07, 7.395, 11.555], [0.074, 8.82, 5.85], [6.182, 8.06, 8.486], [6.534, 6.389, 6.459], [7.602, 4.289, 5.275], [2.514, 9.981, 5.944], [3.943, 3.288, 6.197], [4.334, 0.25, 10.585], [9.007, 8.393, 6.053], [3.977, 0.277, 12.226], [3.984, 0.674, 7.801], [2.973, 6.073, 6.365], [8.116, 2.613, 7.178], [3.692, 1.853, 5.442], [0.758, 3.13, 11.393], [1.812, 4.452, 9.451], [9.042, 3.619, 8.026], [3.614, 4.779, 5.543], [7.008, 1.477, 5.242], [9.04, 3.964, 17.798], [8.846, 6.849, 5.5], [3.158, 3.996, 11.714], [0.348, 3.822, 13.802], [8.65, 8.45, 7.651], [5.913, 5.393, 8.759], [3.337, 0.706, 9.369], [7.872, 1.808, 11.278], [8.06, 3.33, 10.968], [3.934, 5.229, 12.382], [6.2, 5.588, 10.386], [0.304, 5.809, 11.785], [4.879, 5.884, 11.25], [7.038, 2.917, 6.012], [7.826, 9.289, 9.991], [1.665, 5.462, 7.116], [5.259, 0.595, 13.144], [0.444, 5.936, 23.752], [8.454, 7.772, 15.367], [2.765, 4.0, 19.547], [8.084, 7.678, 21.743], [5.364, 0.682, 21.938], [0.044, 2.338, 16.198], [8.128, 2.426, 23.697], [4.044, 9.306, 20.08], [0.438, 2.436, 23.757], [5.184, 9.102, 18.008], [2.634, 7.802, 19.636], [1.65, 6.3, 16.829], [5.008, 5.774, 17.868], [0.437, 9.439, 23.758], [6.836, 4.177, 23.325], [7.784, 7.78, 19.643], [9.972, 9.794, 16.423], [3.983, 9.37, 16.079], [6.788, 9.668, 19.305], [3.55, 5.904, 19.989], [8.084, 4.175, 21.74], [8.128, 9.423, 23.703], [5.363, 4.182, 21.935], [1.586, 7.688, 23.329], [0.114, 0.684, 21.941], [3.043, 0.655, 19.62], [2.834, 7.693, 21.742], [4.415, 0.548, 18.173], [7.282, 10.42, 15.1], [8.084, 0.674, 21.745], [5.363, 7.685, 21.937], [1.735, 2.164, 19.261], [8.658, 0.923, 16.031], [0.111, 7.687, 21.942], [4.248, 2.433, 22.224], [6.834, 7.678, 23.328], [8.171, 2.453, 14.823], [1.801, 8.205, 16.017], [1.584, 0.687, 23.332], [8.133, 5.922, 23.698], [9.499, 2.432, 22.226], [9.469, 2.594, 20.065], [5.687, 2.43, 23.752], [2.88, 9.438, 23.702], [6.938, 2.358, 19.919], [8.627, 7.952, 17.782], [8.095, 4.151, 19.598], [10.401, 9.204, 18.244], [0.089, 2.712, 18.185], [3.745, 7.577, 18.009], [5.165, 7.077, 14.308], [8.083, 0.764, 19.51], [2.835, 4.185, 21.739], [2.885, 5.937, 23.693], [2.882, 2.44, 23.701], [9.501, 5.931, 22.226], [2.965, 6.487, 12.735], [9.284, 9.318, 20.028], [0.974, 7.345, 18.551], [9.497, 9.434, 22.229], [6.833, 0.677, 23.329], [9.818, 0.757, 18.367], [5.691, 5.931, 23.749], [4.252, 5.934, 22.22], [8.83, 6.004, 20.074], [0.113, 4.182, 21.941], [0.196, 5.945, 15.701], [1.678, 9.711, 19.152], [1.589, 4.185, 23.327], [4.247, 9.434, 22.227], [5.686, 9.43, 23.755], [2.834, 0.691, 21.745], [2.636, 9.325, 15.732], [4.099, 2.432, 20.123], [10.348, 8.72, 14.619], [5.628, 9.1, 14.44], [3.989, 4.016, 18.018], [7.544, 0.821, 13.097], [6.025, 7.234, 18.961], [1.1, 1.513, 14.009], [6.536, 8.432, 16.652], [1.966, 10.288, 15.047], [9.354, 4.168, 15.463], [9.792, 0.292, 13.906], [7.882, 8.037, 16.53], [6.39, 4.598, 18.732], [7.386, 1.275, 17.6], [5.898, 5.295, 16.133], [1.319, 4.537, 18.22], [6.663, 4.132, 10.866], [3.467, 5.788, 16.05], [5.595, 2.467, 18.259]]}, "structure_after_r2SCAN": {"cell_angstrom": [10.5, 10.5, 29.0], "elements": "O O Si O O Si O O O O Si Si O Si O O Si Si Si O Si O O O Si Si O O O O Si Si O O O O Si O O O O O Si O Si Si O Si O O O O Si O O O O O O O O Si O Si Si Si O O Si O O O O O Hf O O O O O O Hf Hf Hf Hf O Hf Hf O O O O O O O Hf O Hf O O O O O O Hf O Hf Hf O O Hf O Hf O O O O O Hf Hf Hf O O Hf O O O Hf O O O Hf Hf O O Hf O O O O Hf Hf O O B O Dy Dy O Dy O Dy O O Dy O B O O O O O O Dy", "tags": "10011100110111100111001010010100011010000001010000110001011001111111010121122121211112211111222221211221122211222122111111112222111221221211222211111111111111111111", "positions_angstrom": [[8.876, 4.063, 12.151], [4.109, 6.675, 7.371], [1.584, 4.051, 7.894], [9.118, 7.887, 12.04], [7.164, 6.818, 10.757], [2.149, 3.339, 10.576], [2.352, 7.379, 5.618], [8.678, 5.124, 7.511], [2.816, 2.142, 9.772], [8.865, 3.614, 9.596], [1.629, 8.667, 6.338], [10.48, 4.242, 12.232], [1.104, 8.146, 12.516], [1.663, 8.704, 9.517], [6.93, 9.096, 12.427], [1.655, 8.47, 7.964], [7.398, 9.168, 8.427], [2.718, 7.914, 12.108], [7.663, 8.278, 11.285], [4.527, 4.596, 13.682], [3.836, 0.393, 6.196], [2.869, 3.189, 7.426], [3.66, 9.095, 12.675], [0.127, 3.354, 7.73], [4.777, 5.708, 14.856], [7.943, 5.652, 6.147], [7.91, 9.407, 5.327], [0.266, 8.047, 10.053], [6.96, 10.434, 7.507], [2.76, 7.96, 10.477], [5.672, 6.67, 7.791], [6.789, 10.482, 5.886], [5.194, 10.15, 5.646], [1.958, 10.291, 9.563], [2.574, 1.026, 12.453], [5.534, 3.272, 6.552], [0.041, 7.362, 11.493], [0.074, 8.82, 5.85], [6.182, 8.06, 8.486], [6.534, 6.389, 6.459], [7.602, 4.289, 5.275], [2.514, 9.981, 5.944], [3.943, 3.288, 6.197], [4.321, 0.199, 10.556], [9.007, 8.393, 6.053], [3.93, 0.234, 12.182], [3.984, 0.674, 7.801], [2.973, 6.073, 6.365], [8.116, 2.613, 7.178], [3.692, 1.853, 5.442], [0.726, 3.082, 11.343], [1.807, 4.445, 9.45], [9.042, 3.619, 8.026], [3.614, 4.779, 5.543], [7.008, 1.477, 5.242], [8.868, 4.017, 17.566], [8.846, 6.849, 5.5], [3.121, 3.944, 11.69], [0.366, 3.838, 13.741], [8.65, 8.45, 7.651], [5.913, 5.393, 8.759], [3.323, 0.678, 9.351], [7.827, 1.795, 11.171], [8.031, 3.325, 10.942], [3.899, 5.194, 12.309], [6.172, 5.585, 10.375], [0.26, 5.774, 11.688], [4.806, 5.873, 11.166], [7.038, 2.917, 6.012], [7.841, 9.281, 9.986], [1.665, 5.462, 7.116], [5.21, 0.567, 13.095], [0.222, 5.966, 23.525], [8.236, 7.72, 15.186], [2.591, 4.043, 19.302], [7.863, 7.707, 21.516], [5.142, 0.712, 21.711], [-0.094, 2.376, 16.025], [7.907, 2.455, 23.471], [3.845, 9.335, 19.854], [0.217, 2.466, 23.53], [4.99, 9.141, 17.811], [2.447, 7.839, 19.408], [1.556, 6.4, 16.522], [4.85, 5.812, 17.686], [0.215, 9.468, 23.531], [6.615, 4.206, 23.098], [7.579, 7.817, 19.436], [9.884, 9.728, 16.229], [3.928, 9.353, 15.908], [6.609, 9.699, 19.095], [3.368, 5.939, 19.769], [7.863, 4.204, 21.513], [7.907, 9.452, 23.477], [5.142, 4.211, 21.708], [1.365, 7.717, 23.102], [-0.108, 0.714, 21.714], [2.848, 0.7, 19.395], [2.613, 7.723, 21.515], [4.23, 0.591, 17.974], [7.272, 10.356, 15.003], [7.863, 0.703, 21.518], [5.142, 7.715, 21.71], [1.548, 2.207, 19.045], [8.6, 0.924, 15.908], [-0.11, 7.716, 21.715], [4.027, 2.462, 21.997], [6.613, 7.707, 23.101], [8.09, 2.425, 14.648], [1.745, 8.254, 15.63], [1.363, 0.716, 23.105], [7.912, 5.951, 23.471], [9.278, 2.461, 22.0], [9.288, 2.618, 19.834], [5.466, 2.46, 23.525], [2.658, 9.468, 23.476], [6.754, 2.388, 19.693], [8.449, 7.971, 17.591], [7.916, 4.189, 19.371], [10.221, 9.215, 18.065], [-0.072, 2.781, 17.979], [3.538, 7.601, 17.789], [5.219, 7.011, 14.1], [7.892, 0.804, 19.268], [2.614, 4.214, 21.512], [2.663, 5.966, 23.466], [2.66, 2.47, 23.474], [9.28, 5.96, 21.999], [2.913, 6.433, 12.695], [9.092, 9.359, 19.823], [0.829, 7.407, 18.235], [9.276, 9.463, 22.003], [6.612, 0.706, 23.102], [9.61, 0.792, 18.089], [5.47, 5.96, 23.522], [4.03, 5.963, 21.994], [8.652, 6.037, 19.86], [-0.108, 4.211, 21.714], [0.064, 6.08, 15.43], [1.476, 9.745, 18.981], [1.368, 4.214, 23.1], [4.026, 9.464, 22.001], [5.465, 9.46, 23.529], [2.613, 0.72, 21.519], [2.574, 9.413, 15.555], [3.908, 2.467, 19.897], [10.113, 8.619, 14.427], [5.617, 9.055, 14.321], [3.818, 4.056, 17.793], [7.474, 0.836, 13.008], [5.814, 7.28, 18.803], [1.013, 1.498, 13.88], [6.348, 8.382, 16.498], [1.974, 10.528, 15.106], [9.233, 4.186, 15.249], [9.723, 0.255, 13.759], [7.69, 8.008, 16.358], [6.194, 4.642, 18.594], [7.196, 1.304, 17.382], [5.838, 5.26, 16.021], [1.166, 4.582, 17.962], [6.651, 4.154, 10.902], [3.428, 5.846, 15.841], [5.415, 2.504, 18.03]]}, "notes_on_the_results": {"known_limit": "Where our DFT code holds a lanthanide's 4f shell in the core, it uses pslibrary's PAW files with an added f projector. That projector was set by agreement with VASP, so a repeat in VASP isn't wholly independent. "}, "run_times": ["melt and quench of 2 cells with the learned potential PET-MAD, 64 runs (164 atoms): 3,274 to 5,510 s each on 4 vCPUs (AMD EPYC).", "r²SCAN relaxation in our DFT code, 128 runs (164 atoms): 138 to 979 s each on 16 vCPUs (AMD EPYC, Intel Xeon).", "HSE06 single point in our DFT code, 4 runs (164 atoms): 504 to 807 s each on 16 vCPUs (AMD EPYC)."]}